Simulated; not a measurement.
{"formula": "Pd7AuSb2", "space_group": "I4/mmm", "property": "plasma frequency and Fermi velocity", "method": {"name": "r²SCAN", "program": "The DFT code and BoltzTraP2 26.3.1", "known_error": "In our tests on 28 metals, its plasma frequencies missed the measured ones by 13% in the median and were mostly too high, most of all in the magnets Fe and FeSn, at 1.7 and 2.6 times the measured."}, "notes": ["BoltzTraP2 interpolated the bands from 302 irreducible k-points. The sums over the Fermi surface are at 300 K, without spin–orbit coupling. The plasma frequency is Drude's, unscreened. All electrons are taken to have one mean free path λ, which isn't calculated. Correlations that make electrons heavier are left out."], "structure": {"cell": {"a": 4.016, "c": 21.978}, "sites": [["Pd", "2a", 0, 0, 0], ["Pd", "4d", 0, 0.5, 0.25], ["Pd", "8g", 0, 0.5, 0.091], ["Au", "2b", 0, 0, 0.5], ["Sb", "4e", 0, 0, 0.168]], "relaxed_in": "r²SCAN", "starting_structure": "a calculated one from the Alexandria database"}, "values": {"plasma_frequency_eV": 5.15, "rms_fermi_velocity_1e5_m_per_s": 7.06, "resistivity_times_mean_free_path_1e-16_ohm_m2": 14.3, "lowest_plasma_frequency_eV": 4.79, "highest_plasma_frequency_eV": 5.8, "resistivity_times_mean_free_path_along_best_axis_1e-16_ohm_m2": 11.9, "resistivity_times_mean_free_path_along_worst_axis_1e-16_ohm_m2": 15.9}, "ground_state": {"method": "r²SCAN", "program": "dft", "energy_above_hull_meV_per_atom": 71, "magnetic_order": "none"}, "notes_on_the_results": {"notes": ["The plasma frequency is 4.79 eV in the ab plane and 5.80 along c, with a root mean square of 5.15. On their own k-mesh, these sums have 0.36 states per eV and atom at the Fermi level.", "The resistivity times λ is 15.9 × 10⁻¹⁶ Ω m² in the ab plane and 11.9 along c, with a harmonic mean of 14.3."]}, "run_times": {"this_property": ["r²SCAN single point with band energies (10 atoms, 256 k-points, bands at 60 k-points): 27 s on 4 vCPUs (Intel Xeon).", "r²SCAN single point with band energies, 4 runs (10 atoms, 256 k-points): from 11 s (bands at 119 k-points) to 28 s (bands at 302 k-points) on 16 vCPUs, summing to 68 s.", "BoltzTraP2, band interpolation and Boltzmann transport, 3 runs (10 atoms, 8 bands): from 8 s (60 irreducible k-points) to 10 s (119 irreducible k-points) on 4 vCPUs (AMD EPYC), summing to 26 s.", "Together these used 22 vCPU-minutes."]}}